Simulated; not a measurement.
{"formula": "PbSiF6", "space_group": "R-3m", "property": "effective masses", "method": {"name": "r²SCAN without spin–orbit coupling or phonons, as the bare bands' conductivity masses, averaged over each edge's carriers at 300 K", "program": "The DFT code and BoltzTraP2 26.3.1", "known_error": "Without spin–orbit coupling, masses in compounds of Tl, Pb, Bi, Po or At can be far off, and in our tests on two lead chalcogenides were about four times the measured ones or more."}, "notes": ["A carrier's mass is the harmonic mean over directions.", "The distance to the next band is the least at one k-point, among the states within 0.1 eV of the edge.", "Spin–orbit coupling on its heavy atoms can change the masses markedly.", "Coordinates of k are in the reciprocal axes of the conventional cell.", "The remaining notes are on the crystal's structure and ground state.", "Without spin–orbit coupling, the gap in r²SCAN of a halide of Tl or Pb is typically about 10% too narrow.", "With spin–orbit coupling a gap in r²SCAN is usually too narrow, so it needn't be nearer the real one than the gap without."], "values": {"electron_mass_mₑ": 0.85, "electron_masses_by_direction_mₑ": {"in the ab plane": 0.8, "along c": 0.95}, "electron_density_of_states_mass_mₑ": 1.7, "effective_density_of_conduction_states_at_300_K_per_cm3": 5.7e+19, "conduction_bottom_at": "zone-boundary point k = (0.5, 0, 0.5)", "distance_to_the_next_conduction_band_eV": 1.33, "hole_mass_mₑ": 1.8, "hole_masses_by_direction_mₑ": {"in the ab plane": 2.7, "along c": 1.1}, "hole_density_of_states_mass_mₑ": 7.3, "effective_density_of_valence_states_at_300_K_per_cm3": 4.9e+20, "valence_top_at": "near k = (0.07, 0.6, 0.51)", "distance_to_the_next_valence_band_eV": 0.37}, "structure": {"cell": {"a": 7.047, "c": 6.727}, "sites": [["Pb", "3a", 0, 0, 0], ["Si", "3b", 0, 0, 0.5], ["F", "18h", 0.1119, 0.8881, 0.649]], "relaxed_in": "r²SCAN", "starting_structure": "a calculated one, made by putting other elements into a structure from the Materials Project or the Crystallography Open Database and relaxing it with the learned potential PET-OMat"}, "ground_state": {"method": "r²SCAN", "program": "dft", "energy_above_hull_meV_per_atom": 0, "magnetic_order": "none"}, "run_times": {"this_property": ["r²SCAN single point with band energies, 4 runs (8 atoms, 100 k-points): from 4 s (bands at 1 k-point) to 12 s (bands at 277 k-points) on 4 vCPUs, summing to 38 s.", "r²SCAN single point with band energies, 2 runs (8 atoms, 100 k-points, bands at 320 k-points): 8 to 9 s each on 16 vCPUs.", "BoltzTraP2, band interpolation and Boltzmann transport (8 atoms, 3 bands, 570 irreducible k-points): 7 s on 4 vCPUs (Intel Xeon).", "Together these used 7.5 vCPU-minutes."]}}